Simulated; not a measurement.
{"formula": "ZrTi2Ni2Pd2As4", "space_group": "Pm", "property": "Bader charges", "method": {"name": "r²SCAN, with Bader's analysis of the density", "program": "our DFT code", "known_error": "In our tests on over 100 crystals, our DFT code's and VASP's mean charges of an element differed by 0.01 e in the median, and by about 0.3 e at most, in perchlorates, where our DFT code's match a calculation with all the electrons."}, "notes": ["Sites are numbered by element in the order of the structure's list, and are given only where an element's atoms differ by 0.05 e or more.", "A Bader charge is not an oxidation state: in a salt it's usually smaller, and in an alloy it also counts how the atoms share the space.", "Our own script averages the atoms' charges, and gives any maximum of the density on a bond between two like atoms of a non-metal or metalloid to those atoms.", "Electrons between the atoms, as in an electride, count as an atom's unless the density has a maximum there."], "values": {"mean_charges_e": {"Zr": 1.69, "Ti": 1.44, "Ni": -0.13, "Pd": -0.51, "As": -0.82}, "charges_of_unlike_sites_e": {"Ni1": -0.18, "Ni2": -0.08, "Pd1": -0.58, "Pd2": -0.43, "As1": -0.89, "As2": -0.94, "As3": -0.91, "As4": -0.56}, "mean_basin_volumes_Å3": {"Zr": 13.5, "Ti": 10.5, "Ni": 13.3, "Pd": 17.5, "As": 20.4}}, "structure": {"cell": {"a": 6.38, "b": 3.781, "c": 7.38, "beta": 90.66}, "sites": [["Zr", "1a", 0, 0, 0], ["Ti", "1b", 0.0759, 0.5, 0.3776], ["Ti", "1b", 0.5596, 0.5, 0.5013], ["Ni", "1a", 0.3762, 0, 0.2554], ["Ni", "1b", 0.1687, 0.5, 0.7456], ["Pd", "1a", 0.9082, 0, 0.6273], ["Pd", "1b", 0.6681, 0.5, 0.1231], ["As", "1a", 0.3007, 0, 0.5774], ["As", "1a", 0.7759, 0, 0.3183], ["As", "1b", 0.2856, 0.5, 0.0681], ["As", "1b", 0.7524, 0.5, 0.8002]], "relaxed_in": "r²SCAN", "starting_structure": "a calculated one from the Open Quantum Materials Database"}, "ground_state": {"method": "r²SCAN", "program": "our DFT code", "energy_above_hull_meV_per_atom": 50, "magnetic_order": "none"}, "run_times": {"this_property": ["Our DFT code, r²SCAN single point with Bader charges (11 atoms, 480 k-points): 20 s on 16 vCPUs (AMD EPYC)."]}}